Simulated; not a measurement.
{"formula": "Ca4Ag3Au2", "space_group": "P-3m1", "property": "orbital make-up of the electronic states", "method": {"name": "r²SCAN, with Löwdin's projections of the states", "program": "our DFT code", "known_error": "In our tests on 61 crystals, our DFT code and VASP agreed within 0.05 eV on a centre and 1 point on a share nine times in ten, but another choice of orbitals often changes a share by 10 to 60% of itself, and typically moves a centre by 0.1 eV, or by 0.3 for an early metal's d and 0.7 for a metal's p."}, "notes": ["Our DFT code projects the states on free atoms' orbitals, made orthogonal by Löwdin's method, and our own script averages over energy, so counts and shares are approximate.", "A shell's centre is the mean energy of the middle 80% of its filled states, over all its element's atoms, and its marks are the means around their 10% and 90% points. Its count includes its share of the bonds, so a formally empty shell has one too.", "Energies are from the Fermi level, and states are counted down to −12 eV. A shell may have gaps between its marks, so its centre is a mean and needn't be a level. Weight in a distant band can pull a mark far out, and the centre too.", "Densities of states are of both spins, and are converged to about 5%, except beside narrow peaks and in dips. Those at the Fermi level are averaged over about 0.1 eV, so beside a steep edge they take in its tail.", "The empty d shell of Ca is projected on for the shares, and not for the counts.", "The d shell of Ca is wide enough to take in part of the neighbours' states, so its weight at the Fermi level can be too high.", "These states are calculated without spin–orbit coupling, which would split Au 5d."], "caution": "Some of these results are doubtful; see the notes after them.", "values": {"filled_shells": {"Ag 4d": {"electrons_per_atom": 9.9, "centre_eV": -4.92, "lower_mark_eV": -5.6, "upper_mark_eV": -3.9}, "Au 5d": {"electrons_per_atom": 9.8, "centre_eV": -4.85, "lower_mark_eV": -5.4, "upper_mark_eV": -4.2}}, "states_at_the_fermi_level_per_eV_per_atom": 0.44, "mean_states_per_eV_per_atom_in_ranges_from_the_fermi_level": {"−1.5 to 0 eV": 0.32, "−0.3 to 0 eV": 0.45, "0 to 0.3 eV": 0.53, "0 to 1.5 eV": 0.58}, "shares_at_the_fermi_level_percent": {"Ca 3d": 41, "Au 5d": 2, "Ag 4d": 2, "the rest": 55}, "states_at_the_fermi_level_per_eV_per_atom_of_its_element": {"Ca 3d": 0.41, "Ag 4d": 0.024, "Au 5d": 0.04}}, "structure": {"cell": {"a": 4.946, "c": 10.16}, "sites": [["Ca", "2c", 0, 0, 0.3307], ["Ca", "2d", "1/3", "2/3", 0.1101], ["Ag", "1a", 0, 0, 0], ["Ag", "2d", "1/3", "2/3", 0.5135], ["Au", "2d", "1/3", "2/3", 0.8035]], "relaxed_in": "r²SCAN", "starting_structure": "a calculated one from the Alexandria database"}, "ground_state": {"method": "r²SCAN", "program": "our DFT code", "energy_above_hull_meV_per_atom": 58, "magnetic_order": "none"}, "notes_on_the_results": {"notes": ["Within 1.5 eV of the Fermi level the density of states, per eV and atom and averaged over about 0.1 eV, is highest (0.67) at the upper end of that range. Within 1.5 eV of the Fermi level it is lowest (0.17) at −1.45 eV.", "The rest of the states lies in shells that aren't named, such as most elements' outer s, or in no orbital, as between the atoms. At the Fermi level it is so large that the named shells are a poor description. Most metals' empty p shells aren't projected on, so their neighbours' counts and shares take in part of that weight."]}, "run_times": {"this_property": ["Our DFT code, r²SCAN single point with density of states, 2 runs (9 atoms, 256 k-points, 1,575-point k-mesh for the density of states): 15 to 20 s each on 16 vCPUs (AMD EPYC).", "Of these, the runs added for the analysis of the shells (methods run: r²SCAN) used 4.0 vCPU-minutes.", "Of these, the runs added for the analysis of the Fermi level (methods run: r²SCAN) used 5.3 vCPU-minutes.", "A calculation may also rest on runs that weren't added for it."]}}